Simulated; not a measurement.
{"material": "amorphous SiO₂/largely crystalline HfO₂ with an oxide layer of 75% Ga and 25% Nb", "family": "dipole layers between amorphous silica and largely crystalline hafnia", "design": {"dopant": "Nb", "codopant": "Ga", "share": 75}, "added_cations_1e14_per_cm2": {"Ga": 5.44, "Nb": 1.81}, "method": "Learned potentials made this structure. NEP89 quenched the two films, and PET-MAD relaxed them, and then, with every mass set to 25 u, melted the middle of the stack at 5000 K, held it at 3200 K for 4.5 ps, cooled it to 1400 K in 9 ps and then to 100 K, and relaxed it. r²SCAN at 500 eV (PAW, Γ point, dipole correction) then relaxed it for up to 12 steps, towards 0.12 eV/Å. Atoms tagged 0 stayed where the potentials put them, and those tagged 2 moved as one body. The undoped stacks' and crystalline oxides' values were calculated beforehand in the DFT code, with the same PAW files. A threshold shift is the vacuum step of a blank, which is the same stack with a layer of HfO₂, less this stack's.", "check_against_measurements": "This method missed its check: for six elements, differences between mean shifts were 0.32 V off, where 0.25 was allowed and predicting no change gives 0.44. That supports a large change's direction, and not its size. The other quantities are unchecked. No measured shift was compared for Ga. No measured shift was compared for Nb.", "limits": "There is no silicon channel, gate metal or fixed charge, and the layer was put at the interface by hand. The potentials have no explicit long-range electrostatics. PET-MAD's energies favour large dipoles more than r²SCAN's do, so it probably exaggerates differences between layers. The slab's free faces can set its gap. The melt's height is fixed by an assumed volume for each oxide, which the added thickness mostly repeats.", "note": "This is one small glass. Its step scatters from glass to glass by 0.6 to 1.2 V, depending on the layer, so only the mean of many is a prediction. A state's shares are as the DFT code divides it among the atoms, and another division would give other shares.", "zero_of_the_shifts": "The blank only adds HfO₂ to HfO₂, which should shift nothing, yet its vacuum step lies 0.26 ± 0.05 V from that of the stack with no layer, for an unknown cause. So the zero of these shifts is unsure by about that much, and those from the blank were mostly more negative than the measured ones.", "threshold_shift_of_all_cells_V": {"mean": 0.107, "standard_error": 0.062, "cells": 126, "mean_from_the_stack_with_no_layer": 0.369}, "r2SCAN": {"vacuum_step_hafnia_less_silica_eV": -1.985, "slab_gap_eV": 3.579, "highest_filled_state_shares": {"O": 0.95, "Si": 0.03, "Hf": 0.01, "Nb": 0.0, "Ga": 0.01}, "lowest_empty_state_shares": {"O": 0.34, "Si": 0.0, "Hf": 0.1, "Nb": 0.54, "Ga": 0.02}, "threshold_shift_V": 0.4, "largest_force_left_eV_per_angstrom": 0.083, "dopants": {"Ga": {"effective_coordination_number": 4.14, "oxygen_bond_angstrom": 1.882, "share_of_its_oxygens_on_Si": 0.15, "share_of_its_oxygens_on_Hf": 0.7}, "Nb": {"effective_coordination_number": 3.95, "oxygen_bond_angstrom": 1.882, "share_of_its_oxygens_on_Si": 0.12, "share_of_its_oxygens_on_Hf": 0.62}}, "Si_O_Si_bridges": 44, "oxygens_on_one_Si": 8, "O_O_bonds": 0}, "structure_from_the_learned_potentials": {"cell_angstrom": [10.5, 10.5, 29.0], "elements": "O O Si O O O O Si O O O Si O O O Si O Si Si O O O O O O O Si O Si Si O O O Si O O Si O Si O Si O O O O Si O O Si O Si O O O O Si O O Si O O Si Si O O Si Si O Si Si O O O Hf O Hf O Hf Hf Hf Hf Hf O O O O O Hf O O O O O O O Hf O Hf O Hf O Hf O O Hf O Hf O Hf O O O Hf O O O O Hf O O O O O Hf O Hf Hf O O O Hf O Hf O O O O Hf O Hf O O O O Nb Ga O Ga O O O Ga O Ga O Ga O O O O O Ga O O O Nb", "tags": "0111011001111001111101001101100101010000011001100000110001111011000011011112221212222212111212112221222111221211112221221212112112111111222221211111111111111111111111", "positions_angstrom": [[8.967, 6.445, 8.38], [1.061, 8.937, 11.829], [0.502, 2.166, 11.084], [5.058, 6.773, 9.882], [9.405, 0.626, 8.266], [7.52, 6.455, 13.12], [8.81, 4.76, 10.28], [9.169, 3.607, 6.511], [5.308, 5.463, 5.552], [5.307, 3.577, 13.91], [7.59, 9.066, 12.653], [7.203, 7.606, 12.051], [3.086, 7.352, 11.535], [7.286, 8.563, 8.143], [1.901, 3.538, 7.793], [0.434, 8.665, 13.304], [8.482, 10.47, 10.629], [1.996, 4.293, 9.192], [9.736, 10.367, 9.647], [2.898, 9.536, 9.983], [4.008, 9.13, 7.632], [3.566, 4.735, 9.379], [6.119, 5.39, 7.985], [0.86, 5.498, 9.053], [3.414, 9.766, 12.643], [8.07, 0.993, 13.015], [3.455, 10.267, 8.628], [7.09, 3.839, 11.982], [2.65, 8.949, 11.488], [6.698, 5.622, 6.433], [3.082, 10.198, 5.471], [0.474, 0.707, 10.324], [2.336, 0.606, 7.804], [7.515, 10.475, 11.895], [7.866, 4.524, 6.086], [1.204, 2.179, 12.536], [9.377, 0.523, 6.639], [7.292, 7.122, 6.077], [1.704, 3.716, 6.19], [3.676, 7.601, 5.337], [1.979, 0.696, 6.209], [4.83, 2.65, 11.317], [5.583, 7.724, 12.112], [3.804, 6.419, 7.517], [4.608, 0.813, 9.151], [5.491, 3.817, 12.274], [6.067, 0.374, 11.311], [8.884, 2.026, 6.187], [8.414, 7.812, 9.054], [9.402, 3.874, 8.096], [4.685, 5.792, 8.708], [0.396, 0.261, 6.062], [1.407, 3.268, 10.283], [2.88, 1.432, 14.735], [2.661, 4.949, 5.627], [9.754, 5.168, 9.001], [0.123, 4.007, 5.829], [9.406, 2.538, 11.164], [9.257, 0.831, 14.084], [4.704, 5.213, 12.01], [7.781, 7.497, 10.531], [7.172, 8.71, 6.51], [8.069, 3.374, 10.757], [6.973, 2.43, 9.862], [8.358, 9.813, 6.141], [4.127, 9.036, 6.016], [3.829, 6.07, 5.934], [2.122, 2.226, 5.633], [4.56, 6.72, 11.423], [5.588, 1.564, 10.312], [5.762, 9.239, 5.844], [9.75, 8.776, 9.249], [9.825, 2.367, 14.231], [8.616, 6.824, 14.724], [0.459, 2.806, 16.421], [3.806, 9.431, 22.128], [0.304, 5.55, 23.608], [2.053, 1.595, 23.232], [1.943, 0.181, 19.492], [7.301, 4.187, 22.138], [7.034, 3.193, 18.337], [2.054, 6.847, 23.236], [9.044, 5.597, 21.657], [7.306, 7.995, 23.663], [9.042, 0.347, 21.645], [0.304, 7.993, 23.659], [3.781, 4.506, 20.011], [0.303, 4.184, 22.134], [7.291, 9.667, 20.043], [1.85, 4.673, 14.47], [5.316, 2.233, 19.068], [5.556, 8.317, 21.848], [3.459, 7.045, 19.263], [2.052, 5.596, 21.653], [5.374, 0.482, 14.693], [1.383, 2.711, 14.439], [7.301, 2.742, 23.661], [7.303, 9.433, 22.129], [9.05, 3.071, 21.845], [9.071, 3.46, 15.877], [9.053, 8.317, 21.844], [0.302, 9.432, 22.13], [7.298, 0.3, 23.603], [1.996, 9.21, 18.037], [5.278, 6.062, 19.501], [0.292, 9.596, 20.079], [9.049, 1.596, 23.231], [5.552, 3.07, 21.847], [9.044, 5.58, 19.407], [5.555, 5.599, 21.655], [0.254, 4.343, 19.996], [0.182, 1.496, 19.163], [0.214, 7.957, 17.642], [3.848, 9.862, 19.957], [3.805, 0.297, 23.601], [2.055, 3.068, 21.842], [0.304, 2.74, 23.654], [9.104, 0.198, 19.537], [5.551, 0.348, 21.643], [3.804, 7.992, 23.659], [7.402, 8.253, 15.924], [2.054, 8.317, 21.844], [7.46, 4.263, 20.018], [5.555, 6.846, 23.241], [1.696, 7.9, 14.119], [3.772, 3.305, 18.226], [5.551, 1.593, 23.231], [9.106, 3.898, 17.992], [9.326, 9.501, 17.951], [0.295, 0.3, 23.601], [5.714, 0.313, 19.505], [9.539, 5.123, 15.064], [1.966, 5.714, 19.58], [3.622, 8.862, 15.791], [7.621, 1.336, 18.781], [8.68, 0.659, 15.589], [7.3, 5.55, 23.619], [9.052, 6.848, 23.24], [3.8, 2.74, 23.661], [3.804, 4.184, 22.135], [2.05, 0.345, 21.649], [5.3, 7.366, 17.748], [3.803, 5.55, 23.61], [6.98, 5.74, 15.914], [3.918, 8.691, 17.6], [5.488, 4.76, 15.582], [4.135, 6.057, 15.228], [8.649, 9.51, 16.233], [1.73, 6.742, 16.808], [5.11, 10.076, 17.725], [9.083, 6.64, 17.62], [4.683, 2.089, 14.937], [9.777, 7.589, 13.262], [3.826, 10.112, 14.345], [0.322, 6.849, 19.402], [7.148, 7.021, 17.311], [2.733, 1.669, 18.476], [7.144, 3.103, 16.333], [7.21, 6.685, 19.237], [5.497, 4.668, 18.098], [1.981, 4.304, 18.123], [0.463, 3.124, 18.322], [10.017, 8.264, 15.771], [10.389, 10.188, 13.776], [4.361, 3.347, 16.263], [2.343, 6.379, 15.084]]}, "structure_after_r2SCAN": {"cell_angstrom": [10.5, 10.5, 29.0], "elements": "O O Si O O O O Si O O O Si O O O Si O Si Si O O O O O O O Si O Si Si O O O Si O O Si O Si O Si O O O O Si O O Si O Si O O O O Si O O Si O O Si Si O O Si Si O Si Si O O O Hf O Hf O Hf Hf Hf Hf Hf O O O O O Hf O O O O O O O Hf O Hf O Hf O Hf O O Hf O Hf O Hf O O O Hf O O O O Hf O O O O O Hf O Hf Hf O O O Hf O Hf O O O O Hf O Hf O O O O Nb Ga O Ga O O O Ga O Ga O Ga O O O O O Ga O O O Nb", "tags": "0111011001111001111101001101100101010000011001100000110001111011000011011112221212222212111212112221222111221211112221221212112112111111222221211111111111111111111111", "positions_angstrom": [[8.967, 6.445, 8.38], [1.014, 8.823, 11.723], [0.52, 2.137, 11.046], [5.068, 6.788, 9.864], [9.405, 0.626, 8.266], [7.455, 6.378, 13.044], [8.817, 4.743, 10.279], [9.169, 3.607, 6.511], [5.308, 5.463, 5.552], [5.285, 3.496, 13.825], [7.579, 9.026, 12.64], [7.167, 7.58, 12.024], [3.064, 7.291, 11.482], [7.286, 8.563, 8.143], [1.901, 3.538, 7.793], [0.392, 8.526, 13.191], [8.474, 10.435, 10.612], [1.996, 4.297, 9.187], [9.735, 10.35, 9.634], [2.886, 9.51, 9.952], [4.008, 9.13, 7.632], [3.565, 4.742, 9.382], [6.119, 5.39, 7.985], [0.86, 5.498, 9.053], [3.331, 9.709, 12.596], [8.038, 0.957, 12.973], [3.455, 10.267, 8.628], [7.099, 3.793, 11.954], [2.609, 8.883, 11.426], [6.698, 5.622, 6.433], [3.082, 10.198, 5.471], [0.483, 0.672, 10.306], [2.336, 0.606, 7.804], [7.492, 10.428, 11.863], [7.866, 4.524, 6.086], [1.248, 2.113, 12.485], [9.377, 0.523, 6.639], [7.292, 7.122, 6.077], [1.704, 3.716, 6.19], [3.676, 7.601, 5.337], [1.979, 0.696, 6.209], [4.83, 2.636, 11.255], [5.546, 7.723, 12.11], [3.804, 6.419, 7.517], [4.608, 0.813, 9.151], [5.496, 3.792, 12.208], [6.051, 0.341, 11.282], [8.884, 2.026, 6.187], [8.414, 7.812, 9.054], [9.402, 3.874, 8.096], [4.685, 5.792, 8.708], [0.396, 0.261, 6.062], [1.414, 3.254, 10.266], [2.874, 1.304, 14.683], [2.661, 4.949, 5.627], [9.754, 5.168, 9.001], [0.123, 4.007, 5.829], [9.428, 2.513, 11.149], [9.249, 0.709, 13.996], [4.725, 5.195, 11.965], [7.756, 7.488, 10.512], [7.172, 8.71, 6.51], [8.091, 3.341, 10.733], [6.999, 2.391, 9.842], [8.358, 9.813, 6.141], [4.127, 9.036, 6.016], [3.829, 6.07, 5.934], [2.122, 2.226, 5.633], [4.554, 6.706, 11.394], [5.602, 1.542, 10.282], [5.762, 9.239, 5.844], [9.755, 8.762, 9.239], [9.849, 2.223, 14.147], [8.598, 6.666, 14.613], [0.41, 2.661, 16.329], [3.746, 9.268, 21.972], [0.244, 5.386, 23.452], [1.993, 1.431, 23.075], [1.876, 0.026, 19.34], [7.241, 4.024, 21.982], [6.969, 3.031, 18.189], [1.994, 6.683, 23.08], [8.984, 5.434, 21.5], [7.246, 7.832, 23.506], [8.982, 0.183, 21.488], [0.244, 7.829, 23.502], [3.726, 4.343, 19.859], [0.244, 4.02, 21.977], [7.238, 9.501, 19.895], [1.833, 4.564, 14.411], [5.255, 2.075, 18.913], [5.497, 8.153, 21.691], [3.417, 6.892, 19.137], [1.993, 5.433, 21.496], [5.363, 0.354, 14.585], [1.388, 2.596, 14.387], [7.241, 2.579, 23.504], [7.243, 9.27, 21.972], [8.99, 2.907, 21.688], [9.019, 3.306, 15.751], [8.993, 8.153, 21.688], [0.243, 9.269, 21.973], [7.238, 0.137, 23.446], [1.932, 9.069, 17.9], [5.24, 5.894, 19.354], [0.229, 9.425, 19.924], [8.989, 1.433, 23.074], [5.492, 2.907, 21.69], [8.988, 5.424, 19.252], [5.495, 5.436, 21.498], [0.204, 4.168, 19.847], [0.12, 1.34, 19.038], [0.164, 7.818, 17.527], [3.788, 9.696, 19.794], [3.745, 0.134, 23.445], [1.995, 2.904, 21.685], [0.244, 2.577, 23.497], [9.043, 0.037, 19.385], [5.491, 0.184, 21.486], [3.744, 7.828, 23.502], [7.358, 8.088, 15.786], [1.994, 8.154, 21.688], [7.385, 4.116, 19.87], [5.495, 6.683, 23.084], [1.653, 7.778, 14.018], [3.71, 3.141, 18.084], [5.492, 1.43, 23.075], [9.04, 3.754, 17.858], [9.262, 9.35, 17.806], [0.236, 0.136, 23.445], [5.676, 0.163, 19.35], [9.501, 4.95, 14.917], [1.921, 5.567, 19.418], [3.57, 8.735, 15.709], [7.56, 1.187, 18.672], [8.677, 0.518, 15.498], [7.24, 5.387, 23.462], [8.992, 6.684, 23.084], [3.74, 2.576, 23.504], [3.744, 4.02, 21.979], [1.991, 0.181, 21.492], [5.26, 7.206, 17.619], [3.744, 5.386, 23.454], [6.963, 5.555, 15.814], [3.874, 8.538, 17.512], [5.424, 4.651, 15.48], [4.109, 5.967, 15.137], [8.598, 9.352, 16.084], [1.685, 6.603, 16.716], [5.095, 9.911, 17.593], [9.034, 6.488, 17.482], [4.698, 1.973, 14.81], [9.737, 7.445, 13.139], [3.785, 10.008, 14.288], [0.266, 6.679, 19.267], [7.097, 6.87, 17.174], [2.662, 1.514, 18.328], [7.101, 2.898, 16.202], [7.164, 6.534, 19.105], [5.438, 4.52, 17.938], [1.932, 4.154, 17.978], [0.413, 2.972, 18.204], [9.978, 8.109, 15.646], [10.347, 10.046, 13.671], [4.303, 3.215, 16.134], [2.316, 6.272, 14.989]]}, "run_times": ["melt and quench of 2 cells with the learned potential PET-MAD, 64 runs (166 atoms): 2,062 to 4,913 s each on 4 vCPUs (AMD EPYC, Intel Xeon).", "r²SCAN relaxation, 128 runs (166 atoms): 105 to 1,262 s each on 16 vCPUs (AMD EPYC, Intel Xeon).", "HSE06 single point, 4 runs (166 atoms): 441 to 734 s each on 16 vCPUs (AMD EPYC)."]}